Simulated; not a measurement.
{"formula": "Cs3PrEr2Te6", "space_group": "C2/m", "property": "effective masses", "method": {"name": "r²SCAN+rVV10 without spin–orbit coupling or phonons, as the bare bands' conductivity masses, averaged over each edge's carriers at 300 K", "program": "Our DFT code and BoltzTraP2 26.3.1", "known_error": "We have no test with 4f electrons in the core, and in our tests against HSE06 with spin–orbit coupling, r²SCAN's mean masses were 8% off for the electrons of 12 semiconductors and 13% off for the holes of nine, which were mostly too light."}, "notes": ["A carrier's mass is the harmonic mean over directions.", "The distance to the next band is the least at one k-point, among the states within 0.1 eV of the edge.", "Spin–orbit coupling on its heavy atoms can change the masses markedly.", "Real 4f levels, which are left out, can lie within the gap, and then take the place of a band edge.", "Coordinates of k are in the reciprocal axes of the conventional cell.", "The remaining notes are on the crystal's structure and ground state.", "Pr and Er are calculated as trivalent, with their 4f electrons held in the core, so those moments and levels are left out. Their PAW files are pslibrary's, regenerated with an added f projector that was set by agreement with VASP.", "The gap in r²SCAN+rVV10 is typically 20 to 30% too narrow, by our tests.", "With spin–orbit coupling a gap in r²SCAN+rVV10 is usually too narrow, so it needn't be nearer the real one than the gap without.", "The ground state's values with spin–orbit coupling are our DFT code's without it, plus the changes that VASP finds in r²SCAN, since our DFT code can't add it with our PAW files that hold 4f electrons in the core."], "caution": "The crystal's structure or ground state is in some doubt; see the notes after the results.", "values": {"electron_mass_mₑ": 0.47, "electron_masses_by_direction_mₑ": {"along b": 0.41, "along a": 0.42, "normal to the ab plane": 0.61}, "electron_density_of_states_mass_mₑ": 1.2, "effective_density_of_conduction_states_at_300_K_per_cm3": 3.4e+19, "conduction_bottom_at": "zone-boundary point k = (0, 1, 0)", "distance_to_the_next_conduction_band_eV": 0.27, "hole_mass_mₑ": 0.54, "hole_masses_by_direction_mₑ": {"along a": 0.38, "along b": 0.39, "normal to the ab plane": 2.7}, "hole_density_of_states_mass_mₑ": 1.1, "effective_density_of_valence_states_at_300_K_per_cm3": 2.7e+19, "valence_top_at": "Γ", "distance_to_the_next_valence_band_eV": 0.0}, "structure": {"cell": {"a": 7.839, "b": 13.576, "c": 9.238, "beta": 106.44}, "sites": [["Cs", "2a", 0, 0, 0], ["Cs", "4g", 0, 0.3377, 0], ["Pr", "2d", 0, 0.5, 0.5], ["Er", "4h", 0, 0.1671, 0.5], ["Te", "4i", 0.2186, 0, 0.691], ["Te", "8j", 0.2369, 0.3275, 0.6931]], "relaxed_in": "r²SCAN+rVV10", "starting_structure": "a calculated one from the Alexandria database"}, "ground_state": {"method": "r²SCAN+rVV10", "program": "our DFT code", "energy_above_hull_meV_per_atom": 4, "magnetic_order_without_4f_moments": "none"}, "notes_on_the_results": {"notes": ["Two bands meet at the valence top, to within 5 meV.", "The remaining notes are on the crystal's structure and ground state.", "The ground state's band edges weren't searched for again with spin–orbit coupling, so its gap with that may be too wide."]}, "run_times": {"this_property": ["Our DFT code, r²SCAN+rVV10 single point with band energies, 6 runs (12 atoms, 3×3×3 k-mesh): from 19 s (bands at 38 k-points) to 56 s (bands at 320 k-points) on 16 vCPUs (Intel Xeon), summing to 3.5 min.", "BoltzTraP2, band interpolation and Boltzmann transport (12 atoms, 6 bands, 781 irreducible k-points): 24 s on 4 vCPUs (AMD EPYC).", "Together these used 58 vCPU-minutes."]}}